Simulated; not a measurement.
{"formula": "Na3Cr(BO3)(PO4)", "space_group": "P2_1/m", "property": "orbital make-up of the electronic states", "method": {"name": "r²SCAN+U (U = 1 eV on Cr), with Löwdin's projections of the states", "program": "our DFT code", "known_error": "In our tests on eleven compounds of Cr to Ni, VASP's U, which acts on other orbitals than our DFT code's, gave the d states 1 to 9 points more of the valence edge, in one made the lowest empty state another band's, and moved the d states' centre up by up to 0.4 eV and the anion's p down by up to 0.6 in the five where those were compared, while another choice of orbitals often changes a share by 10 to 60% of itself."}, "notes": ["Our DFT code projects the states on free atoms' orbitals, made orthogonal by Löwdin's method, and our own script averages over energy, so counts and shares are approximate.", "A shell's centre is the mean energy of the middle 80% of its filled states, over all its element's atoms, and its marks are the means around their 10% and 90% points. Its count includes its share of the bonds, so a formally empty shell has one too.", "What a shell has below the lowest energy that is counted, as in the 2s bands of N, O and F, is left out, so its count can be short.", "Energies are from the valence-band top, and states are counted down to −12 eV. A shell may have gaps between its marks, so its centre is a mean and needn't be a level. Weight in a distant band can pull a mark far out, and the centre too.", "The U lowers the filled states of the shell that it acts on and raises the empty ones, so these figures depend on its size.", "The shares of the highest filled and the lowest empty state are means over any states that are degenerate with them. Those within 0.3 eV can differ, since a flatter band nearby can outweigh that state.", "The rest of the states lies in shells that aren't named, such as most elements' outer s, or in no orbital, as between the atoms. Most metals' empty p shells aren't projected on, so their neighbours' counts and shares take in part of that weight.", "The remaining notes are on the crystal's structure and ground state.", "In our tests on oxides, the gap in r²SCAN with a U missed measured ones by 0.5 eV on average, and was about as often too wide as too narrow.", "r²SCAN+U can choose the wrong magnetic order, or give one to a crystal that really has none."], "values": {"filled_shells": {"Cr 3d": {"electrons_per_atom": 4.1, "centre_eV": -1.86, "lower_mark_eV": -5.5, "upper_mark_eV": -0.1}, "B 2p": {"electrons_per_atom": 1.1, "centre_eV": -3.98, "lower_mark_eV": -5.0, "upper_mark_eV": -2.3}, "P 3p": {"electrons_per_atom": 1.1, "centre_eV": -5.92, "lower_mark_eV": -6.7, "upper_mark_eV": -3.4}, "O 2p": {"electrons_per_atom": 5.1, "centre_eV": -3.11, "lower_mark_eV": -6.3, "upper_mark_eV": -0.9}}, "shares_within_0.3_eV_of_the_valence_band_top_percent": {"Cr 3d": 51, "O 2p": 45, "the rest": 3}, "shares_within_0.3_eV_of_the_conduction_band_bottom_percent": {"Cr 3d": 70, "O 2p": 17, "P 3p": 2, "the rest": 11}, "shares_of_the_highest_filled_state_percent": {"Cr 3d": 51, "O 2p": 46, "B 2p": 1, "the rest": 3}, "shares_of_the_lowest_empty_state_percent": {"Cr 3d": 72, "O 2p": 13, "P 3p": 1, "the rest": 13}}, "structure": {"cell": {"a": 5.195, "b": 6.472, "c": 8.825, "beta": 91.57}, "sites": [["Na", "2e", 0.2379, 0.25, 0.0714], ["Na", "4f", 0.2494, 0.5044, 0.7433], ["Cr", "2e", 0.7781, 0.25, 0.6651], ["B", "2e", 0.7256, 0.25, 0.9325], ["P", "2e", 0.2818, 0.25, 0.4216], ["O", "2e", 0.1258, 0.25, 0.566], ["O", "2e", 0.5247, 0.25, 0.8236], ["O", "2e", 0.5731, 0.25, 0.464], ["O", "2e", 0.6956, 0.25, 0.082], ["O", "2e", 0.9626, 0.25, 0.8612], ["O", "4f", 0.2154, 0.0614, 0.3211]], "relaxed_in": "r²SCAN+U (U = 1 eV on Cr)", "starting_structure": "a calculated one from the Materials Project"}, "ground_state": {"method": "r²SCAN+U", "program": "our DFT code", "energy_above_hull_meV_per_atom": 17, "magnetic_order": "antiferromagnetic"}, "run_times": {"this_property": ["Our DFT code, r²SCAN+U single point with density of states (52 atoms, 45 k-points, 385-point k-mesh for the density of states, spin-polarised): 6.0 min on 16 vCPUs (Intel Xeon)."]}}